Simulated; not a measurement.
{"formula": "BaSn3I8", "space_group": "R-3m", "property": "relaxed structure and formation energy", "method": {"name": "r²SCAN+rVV10", "program": "our DFT code", "known_error": "On layered crystals in our tests, it missed measured formation enthalpies by 0.08 eV per atom and volumes by 1.9% on average. Its competing phases and elements may have used any of our builds. Put on one zero, their energies agreed within 0.13 meV per atom in nine of ten, but about one magnetic run in fifty ended in another state."}, "notes": ["A learned potential took the relaxation's first steps, and DFT finished it. No distortion of lower symmetry was looked for, except any that an order of spins or orbitals brings, so the crystal may be unstable against one.", "The values with spin–orbit coupling rest on a further run, with no atom moved. All the others leave it out. In our tests on six compounds, our DFT code and VASP differed by 0.01 eV per atom on average in the coupling's effect on the formation energy.", "The hull is built from a list of measured and predicted phases of these elements, in the same method. Most of those were relaxed by a learned potential and then loosely by DFT, which in a few left the potential's cell as it was.", "A label such as I1 counts that element's sites, in the structure's order.", "The formation energy is relative to bcc Ba, grey Sn and solid I₂.", "Our list of phases has no other structure of this formula, so none was compared.", "The gap of a halide in r²SCAN+rVV10 is typically 25 to 35% too narrow, by our tests.", "With spin–orbit coupling a gap in r²SCAN+rVV10 is usually too narrow, so it needn't be nearer the real one than the gap without."], "values": {"formation_energy_eV_per_atom": -0.877, "energy_above_hull_meV_per_atom": 39, "cohesive_energy_eV_per_atom": 2.9, "band_gap_eV": 2.13, "gap_is_direct": false, "least_direct_gap_eV": 2.33, "density_g_per_cm3": 4.79, "volume_Å3_per_atom": 43.62, "magnetic_order": "none", "formation_energy_with_spin_orbit_eV_per_atom": -0.857, "band_gap_with_spin_orbit_eV": 2.01, "least_direct_gap_with_spin_orbit_eV": 2.19, "dimensions_of_bonding": 2, "is_polar": false, "nearest_neighbours_Å": {"Sn–I": 3.19, "Ba–I": 3.39}, "neighbours": {"Ba": "6 I at 3.39 Å [BaI₆ octahedron, angles 87 to 93°]", "Sn": "6 I (4 at 3.19 and 2 at 3.23 Å) [SnI₆ octahedron, angles 86 to 94°]", "I1": "3 Sn at 3.23 Å", "I2": "2 Sn at 3.19 Å and 1 Ba at 3.39 Å"}, "lowest_mixture_of_other_formulas": [{"formula": "SnI2", "space_group": "P3m1", "share_of_atoms": 0.75, "formation_energy_eV_per_atom": -0.523, "structure_is_by_analogy": true}, {"formula": "BaI2", "space_group": "Pnma", "share_of_atoms": 0.25, "formation_energy_eV_per_atom": -2.096, "structure_is_from": "the Materials Project"}], "energy_above_that_mixture_meV_per_atom": 39}, "structure": {"cell": {"a": 9.286, "c": 21.026}, "sites": [["Ba", "3a", 0, 0, 0], ["Sn", "9e", 0.5, 0, 0], ["I", "6c", 0, 0, 0.2476], ["I", "18h", 0.1563, 0.8437, 0.5789]], "relaxed_in": "r²SCAN+rVV10", "before_relaxation": {"source": "a calculated one from the Alexandria database", "space_group": "R-3m", "cell": {"a": 9.483, "c": 22.606}, "sites": [["Ba", "3a", 0, 0, 0], ["Sn", "9e", 0.5, 0, 0], ["I", "6c", 0, 0, 0.2548], ["I", "18h", 0.1561, 0.8439, 0.5855]]}}, "notes_on_the_results": {"notes": ["Through its 6 I, Ba shares edges with 6 Sn. Through its 6 I, Sn shares edges with 2 Ba and 4 Sn.", "The strongest bonds, judged by their lengths, form layers, and the shortest contact between those is I–I at 4.16 Å.", "No moments survive from a start with parallel spins.", "The band gap is indirect, from the zone-boundary point k = (0, 0.5, 1) to the zone-boundary point k = (0, 0, 1.5). The least direct gap lies at the zone-boundary point k = (0, 0, 1.5). Here k is in the reciprocal axes of the conventional cell."]}, "run_times": {"relaxation_and_ground_state": ["The learned potential PET-MAD, first guess at the structure, which DFT may not use (12 atoms): 12 s on 4 vCPUs (Intel Xeon).", "Our DFT code, r²SCAN+rVV10 single point, 2 runs (12 atoms): 11 s (16 k-points) and 20 s (3×3×3 k-mesh, spin-polarised) on 4 vCPUs (Intel Xeon).", "Our DFT code, r²SCAN+rVV10 relaxation, 2 runs (12 atoms): 9 s (3×3×3 k-mesh, 7 steps) and 12 s (80 k-points, 2 steps) on 16 vCPUs (Intel Xeon).", "Our DFT code, r²SCAN+rVV10 single point with band energies, 2 runs (12 atoms, 3×3×3 k-mesh): 9 s (bands at 36 k-points) and 18 s (bands at 31 k-points) on 16 vCPUs (Intel Xeon).", "Our DFT code, r²SCAN+rVV10+SOC single point with band energies, 2 runs (12 atoms, 16 k-points): 16 s (bands at 8 k-points) and 37 s (with a search for the band edges over many further k-points) on 16 vCPUs (Intel Xeon).", "Together these used 30 vCPU-minutes."]}}